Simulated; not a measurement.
{"formula": "BaHfSe3", "space_group": "P6_3/mmc", "property": "optical response and colour of a metal", "method": {"name": "r²SCAN+rVV10", "program": "dft", "known_error": "In our tests on 21 metals, its reflectance near 633 nm missed the measured one by 4 percentage points in the median, but by 19 to 28 in copper, TiN and AuAl₂, and in an earlier test by 38 in VN."}, "notes": ["The spectrum is that of independent particles, without local fields or spin–orbit coupling. The free electrons' damping isn't calculated, but taken as 0.1 eV. The transitions between bands are smeared by 0.1 eV, and their lifetimes, which would smooth peaks and dips, are left out.", "A reflectance is a flat surface's at normal incidence, and the colour is that of its mirror reflection in daylight. They and ε are means over polarisations. The film is free-standing and has that mean ε, and the sunlight is AM1.5G. The sphere is far smaller than the wavelength, and a value for a range is a mean over photon energy."], "caution": "Some of these results are doubtful; see the notes after them.", "values": {"unscreened_plasma_energy_of_free_electrons_eV": null, "polarisation_of_plasmon_and_onset": "none, as they are those of the mean ε", "lowest_plasmon_eV": null, "interband_onset_eV": null, "reflectance_percent": {"450 nm": 34, "550 nm": 27, "633 nm": 24, "650 nm": 23}, "permittivity_at_633_nm": {"ε1": 8.5, "ε2": 1.7}, "interband_ε2": {"0.5 eV": 2.8, "0.75 eV": 2.7, "1 eV": 11, "1.25 eV": 5.8, "1.5 eV": 2.3, "2 eV": 1.8, "3 eV": 7.5, "5 eV": 9.3}, "colour_CIELAB": {"L*": 59, "a*": -1, "b*": -8, "C*": 8}, "sunlight_absorbed_by_an_opaque_piece_percent": 72, "daylight_through_a_10_nm_film_percent": 65, "width_of_hyperbolic_range_eV": 0.0, "absorption_of_a_small_sphere_in_water_um2_per_um3": {"400 to 700 nm": 6.6, "700 to 1350 nm": 4.8}, "mean_interband_ε2_from_800_to_2500_nm": 5.2}, "structure": {"cell": {"a": 7.155, "c": 6.322}, "sites": [["Ba", "2c", "1/3", "2/3", 0.25], ["Hf", "2a", 0, 0, 0], ["Se", "6h", 0.8279, 0.6558, 0.25]], "relaxed_in": "r²SCAN+rVV10", "starting_structure": "a guess, made by putting other elements into another crystal's structure, and relaxing or resizing it with learned potentials"}, "ground_state": {"method": "r²SCAN+rVV10", "program": "dft", "energy_above_hull_meV_per_atom": 61, "magnetic_order": "none"}, "notes_on_the_results": {"notes": ["In this method it is a semimetal, whose few free carriers depend on how the Fermi level is smeared. Their plasma energy comes out about 0.3 eV (0.3 across c and 0.2 along c), which is too rough to count as a value, and the plasmon gets none either.", "Up to 8 eV, the mean ε₂ of the transitions between bands has local peaks of 13 at 1.1 eV, 8.4 at 2.9 eV, 11 at 4.8 eV and 8.0 at 6.0 eV. It is already over 1 at 0.3 eV, the lowest energy that is looked at, so no onset is given.", "At 633 nm, by axis, ε is 10 + 2.0i across c and 5.7 + 0.95i along c. Depending on the polarisation, it reflects 28% across c and 17% along c, a contrast of 10 points by the unrounded values.", "Between 0.5 and 5 eV, a small sphere of it in water absorbs with its most prominent peak at 1.41 eV, where its cross-section for each volume is 8.7 μm² per μm³ and ε is −0.74 + 5.5i for the polarisation that absorbs most. By 5 eV that cross-section has risen further, to 41. The sphere's plasmon needs ε₁ near −3.5 and a small ε₂.", "From 6.44 eV to 7.43 eV, ε₁ is negative for one polarisation and positive for another, and that is the widest of several such stretches. But to count as hyperbolic it has to be larger in size than ε₂ in both, and no such range is 0.05 eV wide. Within that stretch it comes nearest at 7.12 eV, where ε is −0.95 + 5.0i across c and 1.3 + 5.0i along c.", "The remaining notes are on the crystal's structure and ground state.", "The crystal lies 61 meV per atom above another structure of this formula, one from our own calculations in space group Pnma.", "The ground state's bands, in r²SCAN+rVV10, touch or overlap only slightly, and that functional can close a real gap."]}, "run_times": {"this_property": ["r²SCAN+rVV10 single point with independent-particle optics (10 atoms, 252 k-points, 181 bands, k·p interpolation between the k-points): 2.5 min on 4 vCPUs (Intel Xeon)."]}}